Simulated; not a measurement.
{"formula": "Ga2S3", "space_group": "R-3m", "property": "spin–orbit splittings at the band edges", "method": {"name": "r²SCAN with spin–orbit coupling", "program": "dft", "known_error": "In our tests on 11 semiconductors with no atom heavier than tellurium, r²SCAN's split-off energies were typically 5% under the measured ones (in Carrier and Wei, arXiv:cond-mat/0403409), while its gaps are usually too narrow, and its spin splittings have had only one test against measurement (Sakano et al., arXiv:1205.3005)."}, "notes": ["The bands, and so the gap, were made self-consistent with spin–orbit coupling, with no atom moved.", "The crystal has an inversion, which with time reversal keeps every level twofold, so no band's spins are split.", "Coordinates of k are in the reciprocal axes of the conventional cell."], "caution": "The crystal's structure or ground state is in some doubt; see the notes after the results.", "values": {"r²SCAN_gap_without_the_coupling_eV": 0.53, "r²SCAN_gap_with_the_coupling_eV": 0.53, "valence_top_at": "near k = (0.09, 0.09, 0)", "conduction_bottom_at": "zone-boundary point k = (0.5, 0, 0.5)", "valence_spin_splitting_meV": 0, "valence_spin_splitting_coefficient_α_eV_Å": 0, "conduction_spin_splitting_meV": 0, "conduction_spin_splitting_coefficient_α_eV_Å": 0}, "measured": ["Measured on Ga2S3 (Cc): band gap 2.8 eV.", "Measured on Ga2S3 (α): optical gap 3.42 eV (77 K)."], "structure": {"cell": {"a": 3.527, "c": 26.259}, "sites": [["Ga", "6c", 0, 0, 0.3979], ["S", "3a", 0, 0, 0], ["S", "6c", 0, 0, 0.2256]], "relaxed_in": "r²SCAN+rVV10", "starting_structure": "a calculated one from the Materials Cloud three-dimensional crystals database, as copied in the data set Massive Atomic Diversity"}, "ground_state": {"method": "r²SCAN+rVV10", "program": "dft", "energy_above_hull_meV_per_atom": 145, "magnetic_order": "none"}, "notes_on_the_results": {"notes": ["Without the coupling, neither edge is a threefold level that lies clear of the other bands, so no split-off energy is given.", "The remaining notes are on the crystal's structure and ground state.", "The crystal lies 145 meV per atom above another structure of this formula, a measured one (COD 8101056) in space group Cc.", "At its size, the gap in r²SCAN+rVV10 is typically 20 to 40% too narrow, by our tests, and can be under half the real one."]}, "run_times": {"this_property": ["r²SCAN single point, 2 runs (5 atoms): 1 s (100 k-points) and 3 s (512 k-points) on 4 vCPUs (AMD EPYC).", "r²SCAN single point with band energies, 2 runs (5 atoms, 338 k-points): 5 s (bands at 51 k-points) and 7 s (bands at 144 k-points) on 4 vCPUs (AMD EPYC).", "r²SCAN+SOC single point with band energies (5 atoms, 169 k-points, with a search for the band edges): 14 s on 16 vCPUs (AMD EPYC).", "Together these used 4.8 vCPU-minutes."]}}